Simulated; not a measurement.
{"formula": "Mo3S4", "space_group": "R-3", "property": "surface energy and work function", "of": {"face": "(0 1 -1 2)", "termination": "S, with S at 0.37 Å and Mo at 0.80 Å beneath it as cut"}, "method": {"name": "r²SCAN on a slab", "program": "dft", "known_error": "In our r²SCAN tests, work functions were 0.2 eV too low on average and up to 0.7 (37 faces of 16 crystals), and five elements' mean surface energies within 21% of measurement; compounds' are untested."}, "notes": ["The surface stress is rough: in our test on one face of a metal, it went from 0.8 to 1.9 N/m with the mesh and the thickness.", "The cut isn't flat, but goes round some atoms.", "The cut breaks 6.7 Mo–S (2.43 Å) and 3.3 Mo–Mo (3.14 Å) bonds per nm², for the two new faces together.", "The slab is bare and stoichiometric. A learned potential (PET-OMat) chose its cut and starting positions, from which r²SCAN relaxed it. A reconstruction may have been missed, and no other thickness was tried."], "caution": "The crystal's structure or ground state is in some doubt; see the notes after the results.", "values": {"surface_energy_J_per_m2": 0.58, "work_function_eV": 5.55, "tensile_surface_stress_averaged_over_directions_N_per_m": -0.1, "outer_atoms_move_out_from_slab_middle_A": {"S": 0.06}}, "structure": {"cell": {"a": 9.243, "c": 10.956}, "sites": [["Mo", "18f", 0.0137, 0.1743, 0.3897], ["S", "6c", 0, 0, 0.2206], ["S", "18f", 0.019, 0.3785, 0.2476]], "relaxed_in": "r²SCAN", "starting_structure": "a measured one from the Crystallography Open Database", "slab": {"atoms": 42, "thickness_A": 13.6, "surface_cell": {"a": 6.47, "b": 9.24, "gamma": 90.0}}}, "ground_state": {"method": "r²SCAN", "program": "dft", "energy_above_hull_meV_per_atom": 51, "magnetic_order": "none"}, "notes_on_the_results": {"notes": ["The remaining notes are on the crystal's structure and ground state.", "Only estimates put some other structures of this formula higher, so one may still be lower. They rest on stored DFT results in the DFT code's r²SCAN+rVV10, shifted by a fit to the scale of the DFT code's r²SCAN. Only the shift depends on structures that a learned potential relaxed."]}, "run_times": {"this_property": ["The learned potential PET-OMat, first guess at the structure, which DFT may not use (14 atoms): 6 s on 4 vCPUs (AMD EPYC).", "The learned potential PET-OMat, screening and relaxations of candidate slabs, 3 runs (at most 112 atoms): from 87 s (1 face) to 4.4 min (15 faces) on 16 vCPUs, summing to 7.6 min.", "r²SCAN relaxation in a fixed cell, 3 runs (cell with vacuum): from 2.2 min (28 atoms, 36 k-points, 8 steps) to 6.6 min (42 atoms, 24 k-points, 14 steps) on 16 vCPUs (AMD EPYC), summing to 15 min.", "r²SCAN single point, 6 runs: from 23 s (14 atoms, 810 k-points) to 80 s (42 atoms, 54 k-points, cell with vacuum) on 16 vCPUs (AMD EPYC), summing to 4.0 min.", "Together these used 7.0 vCPU-hours.", "These runs were for 3 cuts of its faces together."]}}